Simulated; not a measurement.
{"formula": "Ag4Au5Al", "space_group": "P4/mmm", "property": "Mössbauer parameters", "of": {"nucleus": "197Au"}, "method": {"name": "r²SCAN", "program": "dft", "known_error": "Those of linear gold(I) were 11 to 38% too small, and those of square-planar gold(III) up to 1.9 mm/s off, most of all where the measured one is near zero."}, "notes": ["Spin–orbit coupling is left out, which can move the gradients at and beside Au. In our tests it moved some heavy elements' by next to nothing, and Bi's in Bi₂Se₃ by over half."], "caution": "Some of these results are doubtful; see the notes after them.", "values": {"sites": {"Au1": {"isomer_shift_mm_per_s": null, "quadrupole_splitting_mm_per_s": 0.38, "Vzz_1e21_V_per_m2": 3.6, "asymmetry": 0, "Vzz_axis": "along c"}, "Au2": {"isomer_shift_mm_per_s": null, "quadrupole_splitting_mm_per_s": 0.44, "Vzz_1e21_V_per_m2": 4.14, "asymmetry": 0, "Vzz_axis": "along c"}, "Au3": {"isomer_shift_mm_per_s": null, "quadrupole_splitting_mm_per_s": 0.6, "Vzz_1e21_V_per_m2": 5.66, "asymmetry": 0, "Vzz_axis": "along c"}}}, "structure": {"cell": {"a": 2.967, "c": 19.447}, "sites": [["Ag", "2g", 0, 0, 0.1025], ["Ag", "2g", 0, 0, 0.3072], ["Au", "1c", 0.5, 0.5, 0], ["Au", "2h", 0.5, 0.5, 0.205], ["Au", "2h", 0.5, 0.5, 0.4141], ["Al", "1b", 0, 0, 0.5]], "relaxed_in": "r²SCAN", "starting_structure": "a calculated one from the Alexandria database"}, "ground_state": {"method": "r²SCAN", "program": "dft", "energy_above_hull_meV_per_atom": 14, "magnetic_order": "none"}, "notes_on_the_results": {"notes": ["The parameters are for atoms at rest. Velocities are for the γ ray of 77.3 keV. The splitting has the sign of eQVzz, for the ground level's tabulated quadrupole moment Q of +547 mb (Stone, IAEA, INDC(NDS)-0833, 2021). A site's number counts its element's sites in the structure's order.", "At Au1 the isomer shift comes out as +0.61 mm/s.", "At Au1, a coarser mesh of k-points changes the quadrupole splitting by 0.03 mm/s.", "At Au2 the isomer shift comes out as +0.64 mm/s.", "At Au3 the isomer shift comes out as +2.32 mm/s.", "By Löwdin's projections in the DFT code, Au1's d orbitals hold 9.80 electrons, and dxy + dx²−y² − (dxz + dyz)/2 − dz² is −0.01, with z along the axis of Vzz; Au2's d orbitals hold 9.80 electrons, and dxy + dx²−y² − (dxz + dyz)/2 − dz² is −0.01, with z along the axis of Vzz; Au3's d orbitals hold 9.67 electrons, and dxy + dx²−y² − (dxz + dyz)/2 − dz² is −0.01, with z along the axis of Vzz. These counts move charge from anions to cations, so they compare only between sites with like neighbours, and to about 0.03 electron. A positive imbalance makes Vzz more positive, but uneven p orbitals, which aren't counted, often outweigh it.", "The isomer shift is against a source in Pt, from the density at the nucleus by a straight line that is fitted to the measured shifts of 12 sites. It misses those by nearly a fifth of their range, so the shift isn't given as a value."]}, "run_times": {"this_property": ["r²SCAN single point with electric field gradients (10 atoms, 2,352 k-points): 66 s on 4 vCPUs (Intel Xeon).", "r²SCAN single point with electric field gradients on a coarser k-mesh as a check (10 atoms, 1,156 k-points): 94 s on 4 vCPUs (Intel Xeon).", "r²SCAN single point (10 atoms, 576 k-points): 33 s on 4 vCPUs (AMD EPYC).", "Together these used 13 vCPU-minutes."]}}